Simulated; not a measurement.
{"formula": "TiMnCoGe", "space_group": "F-43m", "property": "refractive index and optical absorption", "method": {"name": "r²SCAN by independent particles, moved to HSE06's gap, without excitons, local fields, phonons or spin–orbit coupling", "program": "dft"}, "notes": ["The onsets share the error of HSE06's gap. In our tests on eight compounds of Cr, Fe, Co or Ni without moments, HSE06's gap was always wider than the measured one, by 0.5 to 2.3 eV, about as much as it lay above plain r²SCAN's.", "The remaining notes are on the crystal's structure and ground state.", "r²SCAN puts the magnetic metals Cr, Fe and Co too low in energy beside many of their compounds, so one that has been made can seem unstable, most of all where that element is among its competing phases.", "In an intermetallic compound, boride, carbide or silicide of a transition metal, the gap in r²SCAN can be too wide as well as too narrow."], "caution": "Some of these results are doubtful; see the notes after them.", "values": {"refractive_index_at_long_wavelengths": 4.67, "electronic_permittivity": 21.8, "refractive_index_at_589_nm": 6.09, "abbe_number": null, "onset_of_direct_absorption_at_1_per_μm_eV": 1.5, "onset_above_band_gap_eV": 0.29, "onset_of_direct_absorption_at_10_per_μm_eV": 1.94, "direct_absorption_at_589_nm_per_μm": 14, "efficiency_of_an_ideal_solar_cell_0.5_μm_thick_by_direct_absorption_percent": 24.0}, "structure": {"cell": {"a": 5.768}, "sites": [["Ti", "4a", 0, 0, 0], ["Mn", "4c", 0.25, 0.25, 0.25], ["Co", "4d", 0.75, 0.75, 0.75], ["Ge", "4b", 0.5, 0.5, 0.5]], "relaxed_in": "r²SCAN", "starting_structure": "a calculated one from the Open Quantum Materials Database"}, "ground_state": {"method": "r²SCAN", "program": "dft", "energy_above_hull_meV_per_atom": 172, "magnetic_order": "none"}, "notes_on_the_results": {"notes": ["The shift to HSE06's gap, of 1.04 eV, is probably set by d or f levels. It would then be false for the other transitions, and this spectrum far from the real one.", "Every transition is moved up by 1.04 eV, which makes the least direct gap 1.50 eV, as in HSE06. The band gap in HSE06 is 1.21 eV, and without phonons nothing is absorbed between the two.", "The transition across r²SCAN's least direct gap, at Γ, is weak: its Kane energy 2|p|²/m is 0.71 eV, as a mean over polarisations. Several states lie at each end, and the Kane energy is summed over those at one end. The first transition at that point whose mean Kane energy is 1 eV or more lies 1.55 eV higher.", "Up to 8 eV, the mean ε₂, smoothed, has peaks of 36 at 2.8 eV, 36 at 4.0 eV, 17 at 5.8 eV and 9.1 at 6.9 eV.", "Light of 589 nm lies above the direct gap, so the index there is the real part of a complex one, which we haven't tested and which can change fast with the wavelength. The index rises by 0.6570 from 656 to 486 nm, for an Abbe number of 7.8, which doesn't count, since the crystal absorbs at or near those wavelengths.", "Sunlight (AM1.5G) offers 39.6 mA/cm² above the band gap of 1.21 eV, of which a film 500 nm thick on a mirror, with no reflection at its front, absorbs 28.8 by direct transitions. With only the radiative loss of a perfect absorber with that gap, a film's efficiency would be 24.0%. That is as uncertain as the absorption near the edge.", "The shift exceeds the gap that it corrects, so the strength of the absorption near the edge is uncertain."], "on_the_method": {"known_error": "In our test on pyrite, in which so large a shift was set by d levels, this method put the edge of absorption over 1 eV too high."}}, "run_times": {"this_property": ["HSE06 single point with band energies (4 atoms, 7×7×7 k-mesh, bands at 4 k-points): 17 s on 16 vCPUs (AMD EPYC).", "r²SCAN single point with independent-particle optics, 2 runs (4 atoms, 9×9×9 k-mesh): 9 s (1 k-point for the optics, 21 empty bands) and 48 s (27 empty bands) on 4 vCPUs (AMD EPYC).", "Together these used 8.3 vCPU-minutes."]}}